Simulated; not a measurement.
{"title": "SiH₂(g) → SiH₂*, at two bonded surface atoms (bare Ge and bare Ge) on otherwise H-covered Si(110)", "sort": "addition to dangling bonds", "process": "epitaxy on Si from the vapour, or its doping, pretreatment or contamination", "equation": "SiH₂(g) → SiH₂*", "surface": "H-covered Si(110): unreconstructed. Each dangling bond bears H, except at the reacting site. The site is two bonded surface atoms (Ge and Ge), which are bare. What it costs to uncover a site isn't counted. In the equation, * marks a group on the surface.", "molecules": ["silylene"], "series": [{"series": "addition to dangling bonds, as the face changes (reaction: SiH₂(g) → SiH₂*; crystal: Si; cover of the other sites: H; site's atoms: Ge and Ge)", "what_changes": "the face", "here": "(110), at two bonded surface atoms (bare Ge and bare Ge)"}, {"series": "addition to dangling bonds, as the site's atoms change (reaction: SiH₂(g) → SiH₂*; crystal: Si; face: (110); cover of the other sites: H; site: two bonded surface atoms)", "what_changes": "the site's atoms", "here": "at two bonded surface atoms (bare Ge and bare Ge)"}, {"series": "addition to dangling bonds, as the reaction changes (crystal: Si; face: (110); cover of the other sites: H; at two bonded surface atoms (bare Ge and bare Ge))", "what_changes": "the reaction", "here": "SiH₂(g) → SiH₂*"}], "method": {"slab": "The slab has 5 atomic layers, and was built at the bulk's r²SCAN+rVV10 lattice constants. Its lowest layer is held, as is the underside's ending of H. The top's reconstruction and cover were chosen, and weren't tested against others. For this record DFT relaxed all but the 24 held atoms of the slab's 82 (Ge₂Si₅₈H₂₂), in a periodic cell of 11.53 by 10.87 Å at 90° (1.25 nm²) that is 27.5 Å high.", "dft": "Plane-wave PAW DFT in our DFT code, with a cutoff of 510 eV (around which the plane waves fade out), a 2×2 mesh of k-points shifted from Γ by 0.5 and 0.5 of a step, Gaussian smearing of 0.02 eV and a dipole correction. Each gas is one molecule in a box, at the same cutoff. Structures were converged on r²SCAN+rVV10's own forces, to 0.03 eV/Å unless a doubt says otherwise, by our optimiser, in which a learned potential only chooses the next point. Each energy is then a single point with a search for lower electronic states, magnetic ones included. The values in HSE06-D3(BJ), rev-vdW-DF2 and RPBE are such single points on r²SCAN+rVV10's structures, and not those methods' own minima or saddles. RPBE has no dispersion term, so can put a state that dispersion binds, as it does a large adsorbed molecule, far too high.", "search": "Paths were searched with the potential PET-MAD (PET-MAD-S 1.6, learned from r²SCAN without spin), with D3(BJ) added. From 1 choice of reacting atoms it relaxed 80 poses with the bonds half made, tried to climb from 3 of them to saddles, and drove the bonds from 10 other starts, and found 10 paths, repeats included. One of the lowest paths was then tried in DFT. A lower path, or another reaction altogether, may exist. Any barrier between the gas and the path's start wasn't searched for in DFT.", "clusters": "A value “on a cluster” is the slab's in HSE06-D3(BJ), plus the named method's less HSE06-D3(BJ)'s on H14Ge2Si5, which is cut from each structure around the reacting atoms, with H on its 10 cut bonds. A gas is its own cluster. Those runs are our DFT code's, all-electron and scalar-relativistic, with the functionals in x2c-TZVPPall with added diffuse functions, and with no counterpoise correction. CCSD(T) is on restricted Hartree–Fock orbitals, with a frozen core and frozen natural orbitals, in x2c-TZVPPall, and MP2 adds the step to x2c-QZVPPall with diffuse functions, without extrapolating. Whatever the cluster leaves out, such as most of a molecule's binding by dispersion, stays the hybrid's. As a test of the cut, the change from r²SCAN+rVV10 to HSE06-D3(BJ) in the reaction energy differs by 0.06 eV between cluster and slab, or 2% of that value.", "zero_point_terms": "They are harmonic, from the vibrations of 11 atoms at and around the reacting bonds, with all the others held. Each is for r²SCAN+rVV10's own states, and needn't suit a method whose value is between others."}, "known_errors": ["This sort of step missed our check against measurements. Against the measured activation energy of acetylene's sticking on Si(001), with zero-point terms added and the lowest of our mechanisms, r²SCAN+rVV10 was 0.50 eV too low (311% of its size). On the same structures the error was 0.48 eV (302%) in HSE06-D3(BJ), 0.41 eV (255%) in rev-vdW-DF2, 0.01 eV (6%) in RPBE. An apparent activation energy of sticking is only a rough measure of the saddle's energy from the gas.", "In 94 random steps of this kind, a second search with two to four times the tries found a path more than 0.1 eV lower, or one with no barrier, in 6, where barriers averaged 1.0 eV. Six slower ones hadn't ended, and neither search can find a mechanism that wasn't among its routes.", "On our structures, mostly of non-metals, VASP's single points repeated 133 of r²SCAN+rVV10's barriers to 0.008 eV on average (1% of their mean size), and 159 reaction energies to 0.012 eV (1%). A finer k-mesh moved such values by under 0.01 eV on average (under 1%), and by 0.17 eV at most.", "Energies are electronic ones, extrapolated to no smearing, with no zero-point, thermal or entropy terms and no spin–orbit coupling. They hold for this slab and coverage, and the slab's size wasn't varied for this case."], "doubts": ["Some of these results are doubtful; see the notes after them."], "reacting_bonds": {"site_and_mechanism": "the Si atom bridges the two sites", "bonds_to_form": ["Si83–Ge5", "Si83–Ge2"]}, "outcome": "No barrier was found along this path. DFT followed it downhill to the reacted state. It starts 0.28 eV below the reactants apart, with the gas's nearest atom 3.3 Å from one of the surface's.", "values": [{"quantity": "barrier from the path's start to its end", "definition": "No saddle was found, in r²SCAN+rVV10. The other methods didn't test that.", "eV": {"r²SCAN+rVV10": 0.0}}, {"quantity": "reaction energy", "definition": "The energy of the path's end less that of the reactants apart. It's negative where the step releases energy. The product is the minimum in which this path ends, and may not be the lowest.", "eV": {"r²SCAN+rVV10": -3.02, "CCSD(T) on a cluster": -2.84, "HSE06-D3(BJ)": -2.98, "rev-vdW-DF2": -2.51, "RPBE": -2.12, "ωB97M-V on a cluster": -2.7}, "agreement": "The slab's 3 methods with dispersion agree on the sign, and span 0.51 eV, or 17% of r²SCAN+rVV10's value. RPBE, without dispersion, has the same sign as r²SCAN+rVV10.", "zero_point_term_to_add_eV": {"r²SCAN+rVV10": 0.17}}], "states": {"about": "All of these are r²SCAN+rVV10's, unless a key names another method. An atom's number is its place in the cell, and a bonded neighbour is any atom within about 1.3 times the sum of the covalent radii, which at a saddle can be a mere contact. Energies count from the surface before the step, with any arriving gas far away. Stiff vibrations are the harmonic ones above 1300 cm⁻¹, of the atoms around the reacting bonds alone. Bader's charges are left out where their basins were doubtful, and on a slab with covalent bonds between like atoms, where their signs can mislead. Löwdin's are on another scale, and are too positive by the electrons that their orbitals miss, as their mean shows. A slab's gap and edges are those of the whole thin slab at its k-points, surface states and underside included, so they aren't the material's own. Those points omit Γ, so they can overstate even the slab's gap, and serve only to compare states. Where a molecule has no bound empty level, its LUMO is a state of its box. The dipole is the whole cell's, and is positive where its positive end is on top.", "in_order": [{"state": "the surface before the step", "is": "a minimum", "stiff_vibrations_per_cm": [2130, 2158], "bonded_neighbours_Å": {"Ge2": "Ge5 2.40, Si4 2.44, Si14 2.52", "Ge5": "Si3 2.38, Si17 2.38, Ge2 2.40"}, "loewdin_charges_e": {"Ge2": -0.13, "Ge5": 0.16, "mean of all atoms": 0.04}, "gap_eV": {"r²SCAN+rVV10": 1.15, "HSE06-D3(BJ)": 1.58}, "band_edges_from_the_vacuum_eV": {"r²SCAN+rVV10": {"highest_filled": -5.23, "lowest_empty": -4.08}, "HSE06-D3(BJ)": {"highest_filled": -5.43, "lowest_empty": -3.86}}, "dipole_e_Å": -0.05}, {"state": "the arriving gas", "is": "a molecule of SiH₂", "stiff_vibrations_per_cm": [2040, 2044], "bonded_neighbours_Å": {"Si83": "H85 1.52, H84 1.52"}, "loewdin_charges_e": {"Si83": 0.29, "mean of all atoms": 0.05}, "homo_lumo_gap_eV": {"r²SCAN+rVV10": 2.58, "HSE06-D3(BJ)": 3.01}}, {"state": "the path's start", "is": "no minimum, but the point from which DFT's free relaxation began, as the potential's search placed it", "energy_eV": -0.28, "lengths_Å": {"Si83–Ge5": 4.04, "Si83–Ge2": 4.06}}, {"state": "the path's end", "is": "a minimum", "energy_eV": -3.02, "lengths_Å": {"Si83–Ge5": 2.35, "Si83–Ge2": 2.35}, "stiff_vibrations_per_cm": [2151, 2152, 2197, 2229], "bonded_neighbours_Å": {"Ge2": "Si83 2.35, Si14 2.36, Si4 2.37, Ge5 2.51", "Ge5": "Si83 2.35, Si17 2.36, Si3 2.37, Ge2 2.51", "Si83": "H84 1.48, H85 1.48, Ge5 2.35, Ge2 2.35"}, "loewdin_charges_e": {"Ge2": -0.15, "Ge5": -0.15, "Si83": 0.43, "mean of all atoms": 0.04}, "gap_eV": {"r²SCAN+rVV10": 1.75, "HSE06-D3(BJ)": 2.15}, "dipole_e_Å": 0.06}]}, "structures": {"about": "Positions in Å of the reacting groups and the atoms that hold them, with the vacuum along +z. The slab is periodic in its plane, so two bonded atoms may be printed a cell apart. The minima and saddles are r²SCAN+rVV10's.", "the path's start": "Ge2 3.71 1.09 15.39; Si3 7.69 1.32 14.87; Si4 1.93 2.68 14.90; Ge5 5.58 2.38 14.60; Si14 3.89 0.06 13.08; Si17 5.74 4.11 12.97; Si83 5.72 2.44 18.64; H84 6.29 1.07 18.98; H85 5.01 2.53 20.00", "the path's end": "Ge2 3.79 1.31 14.88; Si3 7.70 1.32 14.83; Si4 1.91 2.75 14.83; Ge5 5.82 2.77 14.87; Si14 3.85 -0.09 12.98; Si17 5.76 4.17 12.98; Si83 4.81 2.05 16.87; H84 5.71 1.22 17.70; H85 3.89 2.88 17.68"}, "notes_on_the_results": {"doubts": ["The single point of the arriving gas has a force of 0.24 eV/Å, where the run that made its structure had 0.01."]}, "run_times": ["relaxations with the learned potential PET-MAD and D3(BJ) (82 atoms): 38 s on 8 vCPUs (Intel Xeon).", "search for the step's paths with the learned potential PET-MAD and D3(BJ) (85 atoms): 624 s on 16 vCPUs (AMD EPYC).", "r²SCAN+rVV10 relaxation in our DFT code, with the learned potential PET-MAD choosing the steps (82 atoms): 61 s on 16 vCPUs (AMD EPYC).", "r²SCAN+rVV10 single point in our DFT code, with a search for lower electronic states, 3 runs (82 to 85 atoms): 78 to 978 s each on 16 vCPUs (AMD EPYC, Intel Xeon).", "r²SCAN+rVV10 relaxation of a molecule in our DFT code, with the learned potential PET-MAD choosing the steps (3 atoms): 16 s on 8 vCPUs (AMD EPYC).", "r²SCAN+rVV10 single point of a molecule in our DFT code, with a search for lower electronic states (3 atoms): 55 s on 8 vCPUs (AMD EPYC).", "r²SCAN+rVV10 search for saddles and their ends in our DFT code, with the learned potential PET-MAD choosing the steps (85 atoms): 174 s on 16 vCPUs (AMD EPYC).", "rev-vdW-DF2 single point of a molecule in our DFT code, with a search for lower electronic states (3 atoms): 14 s on 8 vCPUs (AMD EPYC).", "RPBE single point of a molecule in our DFT code, with a search for lower electronic states (3 atoms): 8 s on 8 vCPUs (AMD EPYC).", "HSE06-D3(BJ) single point of a molecule in our DFT code, with a search for lower electronic states (3 atoms): 20 s on 8 vCPUs (AMD EPYC).", "rev-vdW-DF2 single point in our DFT code, with a search for lower electronic states, 2 runs (82 to 85 atoms): 45 to 69 s each on 16 vCPUs (AMD EPYC).", "RPBE single point in our DFT code, with a search for lower electronic states, 2 runs (82 to 85 atoms): 50 to 53 s each on 16 vCPUs (AMD EPYC, Intel Xeon).", "HSE06-D3(BJ) single point in our DFT code, with a search for lower electronic states, 2 runs (82 to 85 atoms): 17 to 18 s each on one H200.", "r²SCAN+rVV10 force constants by finite differences in our DFT code, 2 runs (82 to 85 atoms): 581 to 710 s each on 16 vCPUs (AMD EPYC, Intel Xeon).", "r²SCAN+rVV10 force constants by finite differences in our DFT code (3 atoms): 43 s on 8 vCPUs (AMD EPYC).", "single points of a molecule or a capped cluster in HSE06-D3(BJ), ωB97M-V, r²SCAN+rVV10, in a triple-zeta basis, in our DFT code, 3 runs (3 to 21 atoms): 4 to 45 s each on 8 vCPUs (AMD EPYC, Intel Xeon).", "CCSD(T) of a molecule or a capped cluster in a triple-zeta basis, with MP2 in a quadruple-zeta one, in our DFT code, 2 runs (18 to 21 atoms): 68 to 183 s each on 16 vCPUs (AMD EPYC).", "CCSD(T) of a molecule or a capped cluster in a triple-zeta basis, with MP2 in a quadruple-zeta one, in our DFT code (3 atoms): 5 s on 8 vCPUs (AMD EPYC)."]}